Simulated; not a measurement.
{"formula": "C16H10FNOS", "space_group": "P-1", "property": "band gap under pressure", "method": {"name": "r²SCAN+rVV10, from cells of slightly less and more volume with the shape and atoms relaxed, at 0 K", "program": "dft", "known_error": "In our tests of r²SCAN on nine mostly stiff crystals without moments, the gap's dE/d ln V was on average 1.0 eV from the measured one and its dE/dP 7 meV per GPa, though a soft crystal's error per GPa can be many times that."}, "notes": ["Its molecules, chains or layers are only weakly bound to one another, so the modulus, and any slope per GPa, is rough.", "The remaining notes are on the crystal's structure and ground state.", "In a crystal of molecules, the gap in r²SCAN+rVV10 was typically 35 to 45% narrower than by G₀W₀ in our tests."], "values": {"gap_slope_with_pressure_meV_per_GPa": -160, "gap_slope_with_log_volume_eV": 1.67, "least_direct_gap_slope_with_log_volume_eV": 1.59, "hydrostatic_bulk_modulus_GPa": 10.4}, "structure": {"cell": {"a": 8.699, "b": 8.951, "c": 9.411, "alpha": 86.97, "beta": 75.43, "gamma": 66.29}, "sites": [["C", "2i", 0.033, 0.0985, 0.3017], ["C", "2i", 0.047, 0.1681, 0.4249], ["C", "2i", 0.0978, 0.6784, 0.5063], ["C", "2i", 0.1038, 0.6107, 0.3676], ["C", "2i", 0.1625, 0.9532, 0.2339], ["C", "2i", 0.1947, 0.0897, 0.4785], ["C", "2i", 0.2113, 0.5331, 0.0406], ["C", "2i", 0.2137, 0.481, 0.9035], ["C", "2i", 0.2458, 0.4824, 0.2937], ["C", "2i", 0.2565, 0.3166, 0.879], ["C", "2i", 0.2546, 0.4214, 0.1488], ["C", "2i", 0.2985, 0.2022, 0.983], ["C", "2i", 0.2994, 0.2558, 0.1181], ["C", "2i", 0.3086, 0.8753, 0.2882], ["C", "2i", 0.3251, 0.9444, 0.4097], ["C", "2i", 0.427, 0.7365, 0.7665], ["H", "2i", -0.0045, 0.662, 0.3181], ["H", "2i", 0.0814, 0.8411, 0.7394], ["H", "2i", 0.1509, 0.9023, 0.1372], ["H", "2i", 0.2092, 0.1401, 0.5737], ["H", "2i", 0.1791, 0.6611, 0.0624], ["H", "2i", 0.1846, 0.5641, 0.8166], ["H", "2i", 0.3282, 0.0753, 0.958], ["H", "2i", 0.3319, 0.1685, 0.2012], ["H", "2i", 0.4091, 0.7605, 0.2363], ["H", "2i", 0.4393, 0.8843, 0.4513], ["O", "2i", 0.2191, 0.6068, 0.5651], ["N", "2i", 0.3087, 0.8316, 0.849], ["S", "2i", 0.4244, 0.3958, 0.3745], ["F", "2i", 0.2603, 0.2642, 0.7456]], "relaxed_in": "r²SCAN+rVV10", "starting_structure": "a measured one from the Crystallography Open Database"}, "ground_state": {"method": "r²SCAN+rVV10", "program": "dft", "energy_above_hull_meV_per_atom": 300, "band_gap_eV": 2.49, "magnetic_order": "none"}, "notes_on_the_results": {"notes": ["With 2% less and more volume (steps of 0.02 in ln V), and the shape and atoms relaxed, the pressure changes by +0.23 and −0.19 GPa, which is a bulk modulus of 10.4 GPa. Each 1% of volume changes a by 0.45%, b by 0.46% and c by 0.10%, and the angles too.", "The r²SCAN+rVV10 gap changes by −33 meV when squeezed and by +34 meV when stretched, so dE/d ln V is 1.67 eV and dE/dP is −160.1 meV per GPa.", "The least direct gap changes by −31 meV when squeezed and by +32 meV when stretched, so its dE/d ln V is 1.59 eV and its dE/dP is −151.7 meV per GPa.", "The remaining notes are on the crystal's structure and ground state.", "Its volume ends 9% smaller than in the measured structure from which it began. The calculation leaves out thermal and zero-point expansion."]}, "run_times": {"this_property": ["r²SCAN+rVV10 relaxation in a fixed cell, 11 runs (60 atoms, 75 k-points): from 52 s (1 step) to 8.7 min (9 steps) on 16 vCPUs (Intel Xeon), summing to 31 min.", "r²SCAN+rVV10 single point with band energies, 3 runs (60 atoms, 18 k-points, bands at 67 k-points): 27 to 42 s each on 16 vCPUs (Intel Xeon), summing to 1.8 min.", "Together these used 8.6 vCPU-hours."]}}